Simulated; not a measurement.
{"formula": "Gd2AsBr2", "space_group": "P-3m1", "property": "magnetic ground state among collinear orders", "method": {"name": "r²SCAN+rVV10", "program": "dft", "known_error": "On compounds whose moments are Gd's in our tests, it told rightly whether a magnet has a net moment or is an antiferromagnet in 74 of 88, and gave a net moment to 14 of the 68 antiferromagnets. Its competing phases and elements may have used any of our builds. Put on one zero, their energies agreed within 0.13 meV per atom in nine of ten, but about one magnetic run in fifty ended in another state."}, "notes": ["The moments are spins alone, and a site's is that within a sphere whose radius is about 0.4 of its atom's shortest bond.", "Without a U, r²SCAN+rVV10 can turn an insulating oxide or halide with moments into a metal."], "caution": "Some of these results are doubtful; see the notes after them.", "structure": {"cell": {"a": 4.091, "c": 9.884}, "sites": [["Gd", "2d", "1/3", "2/3", 0.1621], ["As", "1a", 0, 0, 0], ["Br", "2d", "1/3", "2/3", 0.657]], "relaxed_in": "r²SCAN+rVV10", "starting_structure": "a calculated one from the Alexandria database"}, "values": {"magnetic_order": "antiferromagnetic", "kind_of_order_is_decided_in_this_method": true, "net_moment_μB_per_formula_unit": 0.0, "site_moments_μB": {"Gd": [7.04, -7.04]}, "list_of_orders": [{"order": "spins opposed in all of the Gd–Gd pairs at 3.97 Å and none at 7.09 Å", "energy_meV_per_magnetic_atom": -9.5}, {"order": "the ground state's order (spins opposed in all of the Gd–Gd pairs at 3.97 Å and 1/3 at 7.09 Å)", "energy_meV_per_magnetic_atom": -9.5}, {"order": "spins opposed in 2/3 of the Gd–Gd pairs at 3.97 Å and 5/9 at 7.09 Å", "energy_meV_per_magnetic_atom": -9.1}, {"order": "spins opposed in 2/3 of the Gd–Gd pairs at 3.97 Å and 2/3 at 7.09 Å", "energy_meV_per_magnetic_atom": -9.1}, {"order": "parallel spins", "energy_meV_per_magnetic_atom": 0}]}, "ground_state": {"method": "r²SCAN+rVV10", "program": "dft", "energy_above_hull_meV_per_atom": 0}, "notes_on_the_results": {"notes": ["By their coarse meshes of k-points, the list's energies can be several meV off.", "Spins are opposed in all of the Gd–Gd pairs at 3.98 Å and in none at 4.09 Å. The spins form alternating (001) layers, 3.2 to 6.7 Å apart.", "This is the lowest state found from eight collinear starts. The list's distances and energies, per Gd, are from rougher runs with fewer k-points, on the structure relaxed from parallel spins. With the two compared states relaxed and with the full k-points, this state lies 10.6 meV per Gd below parallel spins. The list leaves out further states, from −8.9 up.", "r²SCAN+rVV10 can choose the wrong magnetic order in a metal."]}}